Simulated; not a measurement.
{"formula": "BaCuGaGe2", "space_group": "I-4m2", "property": "relaxed structure and formation energy", "method": {"name": "r²SCAN", "program": "dft", "known_error": "On alloys and other crystals with few anions or none in our tests, it missed measured formation enthalpies by 0.05 eV per atom and volumes by 1.5% on average. Its competing phases and elements may have used any of our builds. Put on one zero, their energies agreed within 0.13 meV per atom in nine of ten, but about one magnetic run in fifty ended in another state."}, "notes": ["A learned potential took the relaxation's first steps, and DFT finished it. No distortion of lower symmetry was looked for, except any that an order of spins or orbitals brings, so the crystal may be unstable against one.", "The hull is built from a list of measured and predicted phases of these elements, in the same method. Most of those were relaxed by a learned potential and then loosely by DFT, which in a few left the potential's cell as it was.", "In our tests the cohesive energies of 22 transition metals missed by 0.4 eV per atom on average, and a compound carries its elements' errors in proportion.", "The states at the Fermi level are averaged over about 0.1 eV.", "The formation energy is relative to bcc Ba, fcc Cu, α-Ga and diamond Ge.", "Our list of phases has no other structure of this formula, so none was compared."], "structure": {"cell": {"a": 4.503, "c": 10.422}, "sites": [["Ba", "2a", 0, 0, 0], ["Cu", "2c", 0, 0.5, 0.25], ["Ga", "2d", 0, 0.5, 0.75], ["Ge", "4e", 0, 0, 0.3748]], "relaxed_in": "r²SCAN", "before_relaxation": {"source": "a calculated one from the Alexandria database", "space_group": "I-4m2", "cell": {"a": 4.545, "c": 10.599}, "sites": [["Ba", "2a", 0, 0, 0], ["Cu", "2c", 0, 0.5, 0.25], ["Ga", "2d", 0, 0.5, 0.75], ["Ge", "4e", 0, 0, 0.3744]]}}, "values": {"formation_energy_eV_per_atom": -0.378, "energy_above_hull_meV_per_atom": 65, "cohesive_energy_eV_per_atom": 3.68, "band_gap_eV": 0.0, "states_at_fermi_level_per_eV_per_atom": 0.18, "unenhanced_sommerfeld_coefficient_mJ_per_K2_per_mol_of_atoms": 0.43, "density_g_per_cm3": 6.53, "volume_Å3_per_atom": 21.13, "magnetic_order": "none", "dimensions_of_bonding": 3, "is_polar": false, "nearest_neighbours_Å": {"Cu–Ge": 2.6, "Ga–Ge": 2.6, "Ba–Ge": 3.44}, "neighbours": {"Ba": "8 Ge at 3.44 Å, 4 Cu at 3.44 Å and 4 Ga at 3.44 Å [2 more Ge at 3.91 Å]", "Cu": "4 Ge at 2.60 Å, 4 Ga at 3.18 Å and 4 Ba at 3.44 Å", "Ga": "4 Ge at 2.60 Å, 4 Cu at 3.18 Å and 4 Ba at 3.44 Å", "Ge": "2 Cu at 2.60 Å, 2 Ga at 2.60 Å, 1 Ge at 2.61 Å and 4 Ba at 3.44 Å [1 more Ba at 3.91 Å]"}, "lowest_mixture_of_other_formulas": [{"formula": "BaGe2", "space_group": "Pnma", "share_of_atoms": 0.4, "formation_energy_eV_per_atom": -0.631, "structure_is_from": "the Materials Project"}, {"formula": "BaGa2Ge2", "space_group": "Pnma", "share_of_atoms": 0.333, "formation_energy_eV_per_atom": -0.49, "structure_is_by_analogy": true}, {"formula": "Cu3Ga", "space_group": "P6_3/mmc", "share_of_atoms": 0.267, "formation_energy_eV_per_atom": -0.105, "structure_is_from": "the Materials Project"}], "energy_above_that_mixture_meV_per_atom": 65}, "notes_on_the_results": {"notes": ["No moments survive from a start with parallel spins.", "Its electrons could fill whole bands, but these overlap the next by at least 1.04 eV."]}, "run_times": {"relaxation_and_ground_state": ["The learned potential PET-MAD, first guess at the structure, which DFT may not use (5 atoms): 9 s on 4 vCPUs (AMD EPYC).", "r²SCAN single point, 4 runs (5 atoms): from 8 s (75 k-points, spin-polarised) to 17 s (864 k-points) on 4 vCPUs (AMD EPYC), summing to 46 s.", "r²SCAN relaxation (5 atoms, 400 k-points, 5 steps): 19 s on 4 vCPUs (AMD EPYC).", "r²SCAN single point with band energies (5 atoms, 400 k-points, bands at 199 k-points): 27 s on 4 vCPUs (AMD EPYC).", "Together these used 6.7 vCPU-minutes."]}}